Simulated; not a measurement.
{"formula": "LaNiAs", "space_group": "I4_1md", "property": "electric field gradients and quadrupole couplings", "method": {"name": "r²SCAN", "program": "our DFT code", "known_error": "In our tests on 74 crystals, 83 quadrupole couplings of various elements lay typically 10% from the measured ones, and within 25% four times in five, though small ones can be far off."}, "notes": ["The gradients are for atoms at rest. Vzz is the tensor's principal value of largest size. A coupling is the size of eQVzz/h, for the isotope's tabulated quadrupole moment Q (Stone, IAEA, INDC(NDS)-0833, 2021).", "The gradient at Ni is less sure than the known error says. In our repeats of gradients over 0.3 × 10²¹ V/m² that passed our other checks, our DFT code's and VASP's sizes differed by over a quarter at 17 of 48 sites of Ni and 12 of 44 of Ir, against 4% of all others."], "caution": "Some of these results are doubtful; see the notes after them.", "structure": {"cell": {"a": 4.145, "c": 14.349}, "sites": [["La", "4a", 0, 0, 0], ["Ni", "4a", 0, 0, 0.4134], ["As", "4a", 0, 0, 0.582]], "relaxed_in": "r²SCAN", "starting_structure": "a calculated one from the Alexandria database"}, "values": {"sites": {"La": {"Vzz_1e21_V_per_m2": -4.15, "asymmetry": 0.36, "isotope": "139La", "quadrupole_coupling_size_MHz": 20.7, "highest_NQR_line_MHz": 4.37}, "Ni": {"Vzz_1e21_V_per_m2": 8.91, "asymmetry": 0.07, "isotope": "61Ni", "quadrupole_coupling_size_MHz": 34.9, "highest_NQR_line_MHz": 17.5}, "As": {"Vzz_1e21_V_per_m2": -4.14, "asymmetry": 0.13, "Vzz_axis": "at right angles to c", "isotope": "75As", "quadrupole_coupling_size_MHz": 31.1, "highest_NQR_line_MHz": 15.6}}}, "ground_state": {"method": "r²SCAN", "program": "our DFT code", "energy_above_hull_meV_per_atom": 58, "magnetic_order": "none"}, "notes_on_the_results": {"notes": ["Among the atoms of As, Vzz lies along 2 different directions.", "By Löwdin's projections, As's p orbital along the axis of Vzz holds 1.35 electrons, and the two across it 1.30 each on average. These counts move charge from anions to cations, so they compare only between sites with like neighbours, and to about 0.03 electron. In our tests an imbalance of under 0.2 electron followed the gradient poorly.", "At La and Ni, a coarser mesh of k-points may change the gradient by up to a quarter, or by 0.04 × 10²¹ V/m² where it is small.", "The remaining notes are on the crystal's structure and ground state.", "Another structure of this formula, one built by analogy with a form of LaPdAs, in space group P6_3/mmc, lies 11 meV per atom below the crystal."]}, "run_times": {"this_property": ["Our DFT code, r²SCAN single point with electric field gradients (6 atoms, 3,200 k-points): 21 s on 16 vCPUs (AMD EPYC).", "Our DFT code, r²SCAN single point with electric field gradients (6 atoms, 1,728 k-points): 56 s on 4 vCPUs (AMD EPYC).", "Our DFT code, r²SCAN single point (6 atoms, 800 k-points): 33 s on 4 vCPUs (AMD EPYC).", "Together these used 12 vCPU-minutes."]}}